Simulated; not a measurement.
{"formula": "K2CaThS4", "space_group": "P2/m", "property": "spin–orbit splittings at the band edges", "method": {"name": "r²SCAN with spin–orbit coupling", "program": "dft", "known_error": "In our tests on 11 semiconductors with no atom heavier than tellurium, r²SCAN's split-off energies were typically 5% under the measured ones (in Carrier and Wei, arXiv:cond-mat/0403409), while its gaps are usually too narrow, and its spin splittings have had only one test against measurement (Sakano et al., arXiv:1205.3005)."}, "notes": ["The bands, and so the gap, were made self-consistent with spin–orbit coupling, with no atom moved.", "The crystal has an inversion, which with time reversal keeps every level twofold, so no band's spins are split.", "Coordinates of k are in the reciprocal axes of the conventional cell.", "The remaining notes are on the crystal's structure and ground state.", "The gap in r²SCAN+rVV10 is typically 20 to 30% too narrow, by our tests."], "values": {"r²SCAN_gap_without_the_coupling_eV": 2.75, "r²SCAN_gap_with_the_coupling_eV": 2.75, "valence_top_at": "zone-boundary point k = (0.5, 0, −0.5)", "conduction_bottom_at": "Γ", "valence_spin_splitting_meV": 0, "valence_spin_splitting_coefficient_α_eV_Å": 0, "conduction_spin_splitting_meV": 0, "conduction_spin_splitting_coefficient_α_eV_Å": 0}, "structure": {"cell": {"a": 7.136, "b": 4.186, "c": 7.645, "beta": 108.24}, "sites": [["K", "1a", 0, 0, 0], ["K", "1e", 0.5, 0.5, 0], ["Ca", "1f", 0, 0.5, 0.5], ["Th", "1g", 0.5, 0, 0.5], ["S", "2m", 0.2451, 0, 0.7065], ["S", "2n", 0.2703, 0.5, 0.2907]], "relaxed_in": "r²SCAN+rVV10", "starting_structure": "a calculated one from the Alexandria database"}, "ground_state": {"method": "r²SCAN+rVV10", "program": "dft", "energy_above_hull_meV_per_atom": 10, "magnetic_order": "none"}, "notes_on_the_results": {"notes": ["Without the coupling, neither edge is a threefold level that lies clear of the other bands, so no split-off energy is given."]}, "run_times": {"this_property": ["r²SCAN single point, 2 runs (8 atoms): 7 s (48 k-points) and 11 s (180 k-points) on 4 vCPUs (Intel Xeon).", "r²SCAN single point with band energies, 2 runs (8 atoms, 48 k-points): 9 s (bands at 10 k-points) and 19 s (bands at 112 k-points) on 4 vCPUs (Intel Xeon).", "r²SCAN+SOC single point with band energies (8 atoms, 48 k-points, with a search for the band edges over many further k-points): 6 s on 16 vCPUs (Intel Xeon).", "Together these used 4.7 vCPU-minutes."]}}